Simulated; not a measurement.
{"property": "adsorption energy", "adsorbate": "SiMe3Cl", "adsorbate_name": "chlorotrimethylsilane", "adsorbate_formula": "C3H9ClSi", "surface": "bare hexagonal La₂O₃(0001)", "series": ["Adsorption of trimethylsilyl compounds, Me3SiX, on bare hexagonal La₂O₃(0001), changing the group X", "Adsorption of the methylchlorosilanes on bare hexagonal La₂O₃(0001), changing the number of Cl", "Adsorption of SiMe3Cl on bare oxides, changing the oxide", "Adsorption of SiMe3Cl on hexagonal La₂O₃(0001), changing how the surface is ended"], "definition": "The energy of the slab with one adsorbate, less those of the relaxed clean slab and the free adsorbate, so that a negative one means binding. It has no zero-point, thermal or spin–orbit term.", "method": "Plane-wave PAW DFT, with a dipole correction and Gaussian smearing of 0.01 eV, extrapolated to none. r²SCAN+rVV10 relaxed the slabs at a cutoff of 570 eV with the Γ point. rev-vdW-DF2, RPBE-D3, HSE06-D3 and ωB97M-V are self-consistent single points on those structures, at 510 eV (570 for ωB97M-V). D3 is the dftd3 library's, with zero damping for RPBE and Becke–Johnson damping for HSE06. The free adsorbate is in a box, at Γ, relaxed from a conformer that the learned potential OrbMol chose. The DFT code's cutoffs are the middle of a smooth edge, and its single points have its search for lower electronic states. The slab's runs have no spin, and that with the adsorbate was tested for a magnetic state.", "slab": "The slab was cut from the bulk crystal, with 2 layers of five planes, of which the lowest is held. Its back is bare and relaxed. Its cell has 54 O and 36 La, and one adsorbate on one side, which is 0.83 per nm².", "search": "The learned potential PET-MAD with D3 and another learned potential proposed poses from 240 starts and 48 further moves. DFT took a few steps in 12 trials, and went on to relax 7. The search was for the whole molecule, and didn't look for its reactions, whose products may lie much lower. Starts were put in contact, so a barrier may lie between the gas and a structure here.", "known_errors": "Against 25 measured energies of small molecules on bare MgO, TiO₂ and ZnO, r²SCAN+rVV10 passed our check. It missed them by 0.12 eV on average (20% of their mean), always binding too strongly, and changes between like cases by 0.08 eV (23%). The other methods' errors in the energies were 9% in rev-vdW-DF2, 17% in RPBE-D3, 24% in HSE06-D3 and 19% in ωB97M-V. None of those adsorbates had Cl or Si, so this case counts as unchecked. In 76 adsorptions of molecules on silicon and, less often, its oxide and nitride, mostly weak ones, the mean differences from our values corrected to CCSD(T) were 8% (0.05 eV) for r²SCAN+rVV10, 10% for rev-vdW-DF2, 12% for ωB97M-V, 15% for RPBE-D3 and 17% for HSE06-D3. In 70 random cases, two searches that were at least as thorough as this one differed by over 0.05 eV in five (by up to 1.2 eV, or about 50%), and in a sixth only one of them found a minimum with the molecule whole. So a lower structure is missed in a few per cent or more. In 25 cases, 1.3 to 2 times the area moved the energy by 0.02 eV on average (1%), and 0.19 at most. In 27 cases on nine crystalline faces, a slab half as thick again moved it by 0.01 eV on average (1%) and 0.08 at most, but on rutile TiO₂(110) the thickness moved it by up to 0.3 eV (12%).", "adsorption_energy_eV": {"r²SCAN+rVV10": -0.58, "rev-vdW-DF2": -0.45, "RPBE-D3": -0.42, "HSE06-D3": -0.79, "ωB97M-V": -0.63}, "agreement": "The 5 functionals agree on the sign. They span 0.37 eV, or 64% of r²SCAN+rVV10's value.", "lower_product_from_another_start": {"about": "So in r²SCAN+rVV10 the whole adsorbate is at best metastable. The barrier to this wasn't calculated and may be high, and other products may lie lower.", "binding": "It is split into C3H9Si (bonded to the surface's O) and Cl (bonded to the surface's La). Within the adsorbate 1 Si–Cl bond opened. Within the slab 1 La–O bond formed.", "energy_from_the_same_zero_eV": {"r²SCAN+rVV10": -2.32, "rev-vdW-DF2": -1.96, "RPBE-D3": -1.76, "HSE06-D3": -2.69, "ωB97M-V": -2.39}}, "log10_of_the_desorption_rate_per_s": {"about": "Only an estimate, which takes the binding energy for the barrier. Its prefactor of 1e16 per second is assumed, and could be off by two or three powers of ten. Each 0.1 eV of error in the energy is about another, and r²SCAN+rVV10 mostly binds too strongly, so the true rate is probably higher, and may lie outside the range. A reaction may come first.", "150 °C": {"r²SCAN+rVV10": 9, "range_over_the_functionals": [7, 11]}, "300 °C": {"r²SCAN+rVV10": 11, "range_over_the_functionals": [9, 12]}}, "in_r²SCAN+rVV10": {"geometry": {"about": "A bond here is a distance within 0.4 Å of the sum of two covalent radii, or 0.3 Å with H.", "binding": "Its Cl is bonded to 1 La of the surface.", "bonds_to_the_surface": {"adsorbate Cl (which had bonds to 1 Si) to surface La (which had bonds to 6 O)": {"ang": [3.22], "bond_index_ICOBI": [0.2]}}, "height_of_its_lowest_Cl_over_the_outermost_O_ang": 2.66, "its_most_changed_bonds_free_and_adsorbed_ang": {"Si–Cl": [[2.081, 2.107]], "Si–C": [[1.859, 1.869], [1.859, 1.869], [1.859, 1.862]]}, "largest_move_in_the_slab_but_for_H_ang": {"La": 0.06}, "shortest_distance_to_its_periodic_images_ang": 7.4}, "parts_of_the_energy_eV": {"straining_the_slab": 0.03, "straining_the_adsorbate": 0.18, "joining_the_two_in_those_shapes": -0.79}, "rVV10's_term_within_the_whole_eV": -0.37, "bader_charges_e": {"net_on_the_adsorbate's_atoms": -0.02, "at_its_closest_bonds_before_and_after": {"adsorbate Cl (which had bonds to 1 Si)": [-0.81, -0.81], "surface La (which had bonds to 6 O)": [2.09, 2.09]}}, "dipole_of_the_free_adsorbate_debye": 2.26, "shift_of_the_vacuum_level_on_adsorption_eV": -0.4, "other_relaxed_structures": [{"binding": "Its H is near enough to the surface's La for a long or partial bond.", "closest_bonds": ["adsorbate H (which had bonds to 1 C) to surface La (which had bonds to 6 O), 2.86 Å"], "energy_from_the_same_zero_eV": -0.47}], "structure": {"about": "In Å, from the slab's nearest atom, with z along the outward normal.", "cell_ang": [[11.786, 0.0, 0.0], [-5.893, 10.207, 0.0], [0.0, 0.0, 31.0]], "adsorbate": ["Si -1.99 -3.38 3.26", "C -3.49 -4.34 2.69", "H -4.18 -3.70 2.12", "H -3.22 -5.21 2.08", "H -4.05 -4.72 3.55", "C -1.92 -1.61 2.68", "H -1.86 -0.93 3.54", "H -1.03 -1.41 2.08", "H -2.81 -1.33 2.12", "C -1.89 -3.44 5.12", "H -0.99 -2.93 5.48", "H -2.76 -2.94 5.55", "H -1.88 -4.47 5.49", "Cl -0.25 -4.39 2.64"], "nearest_atoms_of_the_slab": ["O 0.00 0.00 0.00", "O -3.93 -6.81 0.00", "O -3.94 0.00 0.01", "O -5.90 -3.40 0.01", "La -1.97 -1.11 -0.64", "La -3.95 -4.54 -0.64", "O -2.00 -3.39 -0.06", "La -0.01 -4.53 -0.56", "O 1.97 -3.40 -0.05", "O 0.00 -6.82 -0.05"]}}, "orbital_levels_from_the_vacuum_eV": {"about": "A thin slab's edges differ from a thick crystal's, and may be those of either face. An empty level within 1.2 eV of the vacuum is left out.", "r²SCAN+rVV10": {"clean_slab_over_the_whole_zone": {"highest_filled": -5.74, "lowest_empty": -1.34}, "free_adsorbate": {"highest_filled": -7.3}, "clean_slab_on_the_mesh": {"highest_filled": -5.81, "lowest_empty": -1.34}, "with_the_adsorbate_on_the_mesh": {"highest_filled": -5.41, "shares_of_those_on_the_adsorbate": [0.0]}}, "HSE06": {"clean_slab_over_the_whole_zone": {"highest_filled": -6.36}, "free_adsorbate": {"highest_filled": -7.95}, "clean_slab_on_the_mesh": {"highest_filled": -6.44}, "with_the_adsorbate_on_the_mesh": {"highest_filled": -6.06, "shares_of_those_on_the_adsorbate": [0.0]}}}, "runs_below": "They are those on the slab with its adsorbate, and any that ran out of memory. The references' had like inputs, and are left out with their warnings. The first steps were stopped after six on purpose, which the DFT code can call a failure.", "run_times": ["relaxations with a learned potential, and not DFT (104 atoms): 10 s on one shared H100.", "search for poses with the learned potential PET-MAD-S 1.6.0 and D3 (104 atoms): 1,653 s on 16 vCPUs (AMD EPYC).", "r²SCAN+rVV10 first steps from several poses in the DFT code, 4 runs (104 atoms): 209 to 466 s each on 8 vCPUs (AMD EPYC).", "r²SCAN+rVV10 relaxation, 5 runs (104 atoms): 42 to 409 s each on 8 vCPUs (AMD EPYC).", "r²SCAN+rVV10 single point, 4 runs (104 atoms): 155 to 251 s each on 8 vCPUs (AMD EPYC).", "rev-vdW-DF2 and RPBE single points, 2 runs (104 atoms): 72 to 84 s each on 8 vCPUs (AMD EPYC).", "HSE06 single point (104 atoms): 19 s on one H200.", "ωB97M-V single point, 2 runs (104 atoms): 27 to 36 s each on one H200.", "HSE06 single point (104 atoms): 17 s on one H100."]}